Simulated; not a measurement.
{"conductor": "ScAl (CsCl type)", "grain_boundary": "asymmetric 33.6° boundary (-2 -13 5)/(-3 -3 2) (Σ33)", "series": ["Asymmetric high-angle grain boundaries in ScAl (CsCl type)", "The asymmetric 33.6° boundary (-2 -13 5)/(-3 -3 2) (Σ33) in cubic conductors"], "method_of_the_energies": "Plane-wave PAW DFT in our DFT code, at 0 K, without vibrations or spin–orbit coupling. The periodic cell has 252 atoms, and two boundaries about 15 Å apart, which an inversion makes alike. r²SCAN relaxed its atoms (to 0.015 eV/Å, on a coarser mesh, and without the program's test for saddles) and its third vector. The energies are single points on a mesh of 14 k-points in the whole zone, in a single layer along the normal, with a Gaussian smearing of 0.15 eV extrapolated to none, and with the search for lower electronic states on. Those in PBEsol and RPBE are on r²SCAN's structures, scaled evenly to each method's own bulk volume. The plane waves fade out smoothly around 450 eV in r²SCAN, 450 eV in PBEsol and 450 eV in RPBE. The boundary's energy is the excess over the perfect crystal, on the same k-points in the plane, so that much of their error cancels.", "method_of_the_resistance": "Landauer transmission at zero bias between two semi-infinite perfect crystals, from plane-wave PAW DFT in our DFT code, in r²SCAN, PBEsol and LAK (the meta-GGA of Lebeda, Aschebrock and Kümmel), all on one structure. The junction's potential comes from a slab of 378 atoms, with about 15 Å or more of each crystal, k-points that span 38 Å or more, a Gaussian smearing of 0.1 eV and no search for lower electronic states. Each crystal's potential comes from a bulk run of its own. The plane waves fade out smoothly around 330 eV in r²SCAN, 300 eV in PBEsol and 570 eV in LAK. The conductance per area, G, is averaged over the electrons' energies at 300 K, with the atoms at rest, and is summed over 42 inequivalent k-points in r²SCAN, on a fixed mesh of 10×8. With G₁ and G₂ the perfect crystals' ballistic conductances, the specific resistance is 1/G − (1/G₁ + 1/G₂)/2, a formula that takes the arriving electrons' directions to be randomised. 1 fΩ m² is 10⁻¹⁵ Ω m². The junction is one boundary of the periodic cell, cut midway to the next on each side, and not relaxed again. The program's second, refined self-consistent run was left out.", "structure_found_by": "Learned potentials only proposed the structures. 4 independent searches, and one more from their best, made 19,646 trials on the learned NEP89 and PET-MAD-XS, many with annealing, that varied the grains' slide and the boundary's number of atoms, and exchanged unlike atoms, at the crystal's own composition. The learned PET-MAD ranked the best, and another learned potential annealed the lowest again. r²SCAN relaxed 16 candidates, and this is the lowest that ended soundly, as the relaxation's mesh ranked them. No larger repeat was tried, and the search kept the boundary to a layer about 10 Å thick.", "tests": "These tests began from our usual meshes, which have a single layer of k-points along the normal. We tested one randomly drawn high-angle boundary in each of nine conductors, in r²SCAN. Grains about 1.7 times as thick changed the energy by at most 3%. Outside MoSi2, they changed the resistance by 4% in Cu and by under 2% in the rest. In six, 18 Å of each crystal in place of 11, and a finer sum over k-points, each changed the resistance by under 1%. MoSi2's changed by 7% with a longer slab and by 2% with a finer sum. Searches twice as long, from other seeds, changed the energy by at most 1.9% for eight boundaries in elemental metals and eight in compounds, but two of their resistances by 5 and 9%. For one boundary each in CoAl, RhAl, IrAl, NiSi and NiSi2, 22 Å of each crystal in place of 15 changed the resistance by at most 0.4%, though a crystal's potential had strayed by up to 0.5 eV. On 15 ordered grain boundaries in 11 conductors, 25 Å of each crystal in the slab changed the resistance by at most 0.5%. As a second code, SIESTA with TBtrans repeated 21 of our smaller general boundaries and faults in PBEsol, on the same structures and by the same formula. Of those, 9 had guests, and all were drawn at random. Our DFT code's whole resistance differed from SIESTA's by a median 0.9%, and by at most 19%.", "lab_check": "We found no usable measurement of the resistance of a boundary or fault in such a compound. On elemental metals' clean boundaries this method missed its lab check, as in earlier studies, since real polycrystals resisted up to several times as much. These energies haven't been compared with measurements.", "geometry": {"chosen": "At random, from the boundaries with unlike planes on the two sides that fit a small periodic cell, are turned by over 15° and lie over 10° from a symmetric one, leaving out those near Σ3 to Σ11. It stands for a general boundary, but isn't a draw from a real film's.", "lower grain": {"plane": "(-2 -13 5)", "along_x": "[-1 -1 -3]"}, "upper grain": {"plane": "(-3 -3 2)", "along_x": "[-1 -1 -3]"}, "disorientation_deg": 33.6, "that_smallest_equivalent_rotation's_axis_from_the_boundary's_normal_deg": 90, "sigma": 33, "largest_strain_of_either_grain_in_the_plane_percent": 0.0, "r²SCAN_lattice_constants_A": [3.37, 3.37, 3.37]}, "doubts": ["Some of these results are doubtful; see the notes after them."], "energy_J_m2": {"r²SCAN": 0.68, "PBEsol": 0.7, "RPBE": 0.57}, "resistance": {"r²SCAN": {"specific_resistance_fOhm_m2": 4.29, "conductance_per_fOhm_m2": 0.1447, "perfect_crystal's_ballistic_conductance_per_fOhm_m2": 0.381, "percent_of_channels_reflected": 62.1, "percent_that_must_reflect_for_want_of_a_channel_at_the_same_wavevector_of_this_cell": 4.5, "change_in_the_resistance_on_every_other_k_point_percent": -1.1}, "PBEsol": {"specific_resistance_fOhm_m2": 4.19, "conductance_per_fOhm_m2": 0.1463, "perfect_crystal's_ballistic_conductance_per_fOhm_m2": 0.378, "percent_of_channels_reflected": 61.3, "percent_that_must_reflect_for_want_of_a_channel_at_the_same_wavevector_of_this_cell": 5.0, "change_in_the_resistance_on_every_other_k_point_percent": -0.1}, "LAK": {"specific_resistance_fOhm_m2": 4.5, "conductance_per_fOhm_m2": 0.1392, "perfect_crystal's_ballistic_conductance_per_fOhm_m2": 0.372, "percent_of_channels_reflected": 62.6, "percent_that_must_reflect_for_want_of_a_channel_at_the_same_wavevector_of_this_cell": 4.0, "change_in_the_resistance_on_every_other_k_point_percent": -1.3}}, "its_range_across_methods_as_percent_of_their_mean": 7.2, "resistivity_that_one_such_boundary_across_a_line_every_10_nm_would_add_uOhm_cm": {"r²SCAN": 42.9, "PBEsol": 41.9, "LAK": 45.0}, "resistance_over_that_of_a_wall_that_scatters_every_electron_at_random": {"r²SCAN": 1.6, "PBEsol": 1.6, "LAK": 1.7}, "copper_by_the_same_methods": {"of": "the same boundary", "specific_resistance_fOhm_m2": {"r²SCAN": 0.208, "PBEsol": 0.207, "LAK": 0.214}, "this_one's_over_that": {"r²SCAN": 21, "PBEsol": 20, "LAK": 21}}, "another_form_of_this_boundary": {"about": "In r²SCAN, the highest form on which one of the searches ended, as the relaxation's mesh ranked them.", "energy_J_m2": 0.7, "specific_resistance_fOhm_m2": 3.57}, "the_boundary": {"about": "In r²SCAN, against the perfect crystal with as many atoms. An atom is disturbed if its dozen or so nearest neighbours lie, as a root mean square, over 0.29 Å from their places on either side, where one of the wrong element counts as missing.", "repeat's_area_A2": 159.8, "excess_volume_A3_per_A2": 0.34, "disturbed_atoms_per_nm2": 54.4, "thickness_of_their_layer_A": 11.2, "change_in_pairs_within_3.14_A_per_nm2": {"Al–Al": 33.5, "Al–Sc": -28.8, "Sc–Sc": 17.5}, "shortest_distances_A": {"Al–Al": {"here": 2.58, "in_the_bulk": 3.37}, "Al–Sc": {"here": 2.78, "in_the_bulk": 2.92}, "Sc–Sc": {"here": 2.93, "in_the_bulk": 3.37}}, "roomiest_hole's_distance_to_its_atoms_A": {"here": 2.18, "in_the_bulk": 1.88}}, "structure": {"repeat_in_the_plane_A": [[11.1782, 0.0, 0.0], [0.0, 14.2992, 0.0]], "lower_crystal": {"fills_the_heights_below_A": 0.0, "vectors_A": [[-11.1782, 0.0, 0.0], [0.0, -14.2992, 0.0], [-5.081, 5.5608, 0.2395]], "atoms_A": [["Sc", 5.589, 5.164, -1.317], ["Al", 8.13, 4.369, -0.12]]}, "atoms_between_A": [["Al", 3.02, 9.967, 0.101], ["Sc", 8.659, 9.906, 0.165], ["Al", 9.088, 1.273, 0.195], ["Sc", 3.463, 1.261, 0.268], ["Al", 4.127, 6.783, 0.547], ["Sc", 9.625, 6.745, 0.615], ["Sc", 4.639, 12.215, 0.92], ["Al", 10.221, 12.273, 1.033], ["Sc", 10.698, 3.558, 1.057], ["Al", 5.03, 3.557, 1.085], ["Sc", 5.599, 9.2, 1.315], ["Al", 0.041, 9.078, 1.322], ["Al", 6.019, 0.427, 1.356], ["Sc", 0.45, 0.502, 1.493], ["Al", 1.002, 5.972, 1.776], ["Sc", 6.611, 5.885, 1.8], ["Al", 7.246, 11.478, 2.193], ["Sc", 1.577, 11.414, 2.195], ["Sc", 7.576, 2.721, 2.287], ["Al", 2.076, 2.847, 2.292], ["Sc", 2.602, 8.353, 2.501], ["Al", 8.081, 8.265, 2.542], ["Al", 2.998, 13.908, 2.62], ["Sc", 8.567, 14.064, 2.717], ["Sc", 3.56, 5.252, 2.942], ["Al", 9.127, 5.073, 3.001], ["Sc", 9.745, 10.553, 3.345], ["Sc", 4.599, 1.912, 3.411], ["Al", 4.179, 10.709, 3.431], ["Al", 10.107, 2.092, 3.569], ["Al", 5.187, 7.581, 3.632], ["Sc", 10.658, 7.453, 3.74], ["Sc", 5.625, 13.213, 3.806], ["Al", 11.058, 13.149, 3.833], ["Al", 6.012, 4.3, 4.201], ["Sc", 0.53, 4.419, 4.247], ["Sc", 6.768, 9.822, 4.609], ["Sc", 1.495, 1.192, 4.618], ["Al", 1.183, 9.724, 4.649], ["Al", 2.035, 6.823, 4.935], ["Al", 7.018, 1.221, 4.938], ["Al", 8.156, 12.404, 5.0], ["Sc", 7.635, 6.686, 5.009], ["Sc", 2.468, 12.524, 5.151], ["Al", 3.185, 3.587, 5.237], ["Sc", 8.512, 3.676, 5.502], ["Sc", 3.775, 9.014, 5.731], ["Al", 9.412, 8.848, 5.84], ["Al", 4.303, 0.46, 5.875], ["Sc", 9.794, 0.388, 6.025], ["Sc", 4.64, 6.08, 6.028], ["Al", 5.024, 11.584, 6.072], ["Sc", 10.673, 11.456, 6.195], ["Al", 10.216, 5.965, 6.416], ["Al", 11.082, 2.982, 6.653], ["Sc", 5.479, 3.216, 6.905], ["Sc", 6.618, 13.565, 7.208], ["Al", 6.294, 8.164, 7.239], ["Sc", 0.833, 8.212, 7.255], ["Sc", 1.994, 5.074, 7.338], ["Sc", 7.862, 10.703, 7.359], ["Al", 2.147, 10.779, 7.395], ["Sc", 2.336, 1.777, 7.416], ["Al", 0.903, 13.541, 7.528], ["Al", 7.813, 1.732, 7.672], ["Al", 7.233, 5.585, 7.681], ["Sc", 3.577, 13.021, 8.405], ["Al", 3.549, 7.91, 8.473], ["Sc", 5.076, 10.427, 8.617], ["Sc", 8.98, 8.017, 8.62], ["Sc", 9.303, 3.838, 8.722], ["Al", 10.831, 1.21, 8.752], ["Al", 5.024, 1.087, 8.783], ["Al", 10.879, 10.493, 8.833], ["Al", 4.876, 5.574, 8.88], ["Sc", 9.37, 13.02, 8.9], ["Al", 11.076, 6.054, 8.961], ["Al", 3.587, 3.36, 9.358], ["Sc", 0.852, 3.463, 10.063], ["Al", 8.191, 1.08, 10.144], ["Sc", 6.412, 3.374, 10.182], ["Sc", 2.381, 10.298, 10.188], ["Al", 7.911, 10.554, 10.204], ["Sc", 2.345, 0.831, 10.248], ["Al", 7.982, 5.862, 10.267], ["Sc", 6.123, 8.077, 10.295], ["Sc", 6.23, 13.065, 10.308], ["Al", 0.79, 12.729, 10.326], ["Sc", 2.436, 6.018, 10.326], ["Al", 0.38, 8.217, 10.352], ["Al", 5.08, 10.558, 11.552], ["Sc", 10.646, 0.936, 11.578], ["Al", 5.032, 1.104, 11.588], ["Sc", 10.494, 10.581, 11.635], ["Al", 5.151, 5.716, 11.636], ["Sc", 10.557, 5.782, 11.675], ["Al", 8.812, 8.164, 11.72], ["Al", 8.992, 3.36, 11.725], ["Al", 8.821, 12.91, 11.882], ["Sc", 3.333, 12.863, 12.009], ["Sc", 3.367, 8.182, 12.072], ["Sc", 3.325, 3.42, 12.198], ["Sc", 7.616, 1.04, 12.95], ["Sc", 7.588, 10.516, 13.017], ["Sc", 7.652, 5.747, 13.047], ["Al", 1.997, 0.987, 13.12], ["Al", 1.967, 10.525, 13.134], ["Al", 1.943, 5.807, 13.168], ["Al", 5.981, 3.391, 13.31], ["Al", 5.975, 8.126, 13.324], ["Al", 5.973, 12.934, 13.335], ["Sc", 0.299, 8.18, 13.354], ["Sc", 0.326, 3.374, 13.425], ["Sc", 0.339, 12.92, 13.425], ["Sc", 4.583, 10.532, 14.472], ["Sc", 4.59, 1.012, 14.474], ["Sc", 4.57, 5.773, 14.485], ["Al", 10.218, 0.998, 14.537], ["Al", 10.212, 10.528, 14.561], ["Al", 10.25, 5.784, 14.604], ["Sc", 8.554, 8.144, 14.799], ["Sc", 8.568, 3.384, 14.824], ["Sc", 8.556, 12.929, 14.854], ["Al", 2.841, 8.155, 14.898], ["Al", 2.89, 12.92, 14.911], ["Al", 2.867, 3.394, 14.981]], "upper_crystal": {"fills_the_heights_above_A": 15.425, "vectors_A": [[0.0, 4.7664, 0.0], [-11.1782, 0.0, 0.0], [4.0648, -2.3832, 0.7186]], "atoms_A": [["Sc", 4.559, 10.537, 14.348], ["Al", 7.1, 10.537, 15.785]]}}, "notes_on_the_results": {"doubts": ["A candidate that r²SCAN put 0.01 J/m² (2%) lower was set aside, since even a grain's middle had left the crystal's sites. That gain may come only from the cell's two boundaries meeting, but between thicker grains this one may spread further.", "Atoms in the middle between the two boundaries lie up to 0.3 Å from the crystal's sites, so the junction is strained where it meets the perfect crystals, and a longer cell may give other values.", "The disturbed atoms spread over 11 Å, which leaves on average only 4 Å of undisturbed crystal between one boundary and the next, so thicker grains may give other values.", "In r²SCAN another form, within 0.03 J/m² of this one, resists 17% less."]}, "run_times": ["r²SCAN relaxation of the bulk, in our DFT code (2 atoms): 14 s on one H100.", "search for the boundary's low forms, on the learned potentials NEP89, PET-MAD-XS and PET-MAD, 5 runs: 6,226 to 6,271 s each on 32 vCPUs (AMD EPYC, Intel Xeon).", "anneals by molecular dynamics, and relaxations with a learned potential, and not DFT, 3 runs (252 to 268 atoms): 582 to 618 s each on one shared H100.", "r²SCAN relaxation of a form of the boundary, in our DFT code, 16 runs (252 to 268 atoms): 13 to 33 s each on one H100.", "r²SCAN single points of the grains' perfect crystals, in our DFT code, 2 runs (2 atoms): 7 to 13 s each on one H100.", "r²SCAN single point of the bicrystal, in our DFT code, 2 runs (252 to 268 atoms): 64 to 69 s each on one H100.", "PBEsol relaxation of the bulk, in our DFT code (2 atoms): 8 s on 16 vCPUs (AMD EPYC 9755).", "PBEsol single point of the bicrystal, in our DFT code (252 atoms): 44 s on one H100.", "PBEsol single points of the grains' perfect crystals, in our DFT code (2 atoms): 18 s on one H100.", "RPBE relaxation of the bulk, in our DFT code (2 atoms): 6 s on 16 vCPUs (AMD EPYC).", "RPBE single point of the bicrystal, in our DFT code (252 atoms): 30 s on one H100.", "RPBE single points of the grains' perfect crystals, in our DFT code (2 atoms): 11 s on one H100.", "r²SCAN transmission in our DFT code, 2 runs (378 to 390 atoms): 184 to 222 s each on one H100.", "PBEsol transmission in our DFT code (378 atoms): 174 s on one H100.", "LAK transmission in our DFT code (378 atoms): 817 s on one H100."]}